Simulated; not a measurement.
{"material": "amorphous Ge₂₈Sb₁₉Se₂₇Te₂₆", "nominal_atomic_percent": {"Ge": 28.0, "Sb": 19.0, "Se": 27.0, "Te": 26.0}, "how_its_cells_were_made": "A learned potential (a NEP) cooled 6 melts of about 100 atoms (starting temperature 1200 K) at 0.7 to 2.1 K/ps, under 0.3 GPa, and another, PET-MAD, annealed them. VASP, in r²SCAN+rVV10 without spin, then relaxed each glass's atoms and volume at 0 K. The melts were cooled under a load, which was chosen to bring six trial glasses near their measured densities. So fast a quench leaves more disorder than a real glass has, and the composition may really crystallise or unmix.", "cell": "Number 5 of 6. One cell's values scatter about the glass's.", "atoms_in_the_cell": {"Ge": 27, "Sb": 18, "Se": 26, "Te": 25}, "structure": {"method": "A learned potential's quench, last relaxed in r²SCAN+rVV10 by our DFT code.", "cubic_cell_side_angstrom": 14.252, "positions_angstrom": {"Ge": [[5.75, 2.66, 2.73], [8.98, 7.25, 10.81], [2.51, 1.72, 10.85], [1.07, 7.03, 1.4], [10.26, 9.12, 2.58], [4.77, 2.58, 10.32], [1.3, 13.8, 0.21], [9.2, 0.92, 1.83], [1.28, 7.03, 11.42], [13.1, 13.2, 7.14], [7.93, 0.22, 10.06], [3.17, 6.73, 0.15], [12.01, 10.2, 10.32], [13.15, 2.98, 4.86], [5.38, 8.29, 5.34], [11.34, 3.15, 0.48], [2.52, 4.33, 3.29], [9.03, 12.99, 6.26], [8.39, 13.85, 13.99], [3.69, 11.96, 4.27], [13.47, 13.08, 3.37], [8.95, 6.99, 4.65], [5.47, 10.89, 8.2], [0.04, 13.82, 10.31], [7.72, 4.23, 2.32], [14.19, 0.44, 12.62], [9.8, 10.51, 9.05]], "Sb": [[12.48, 3.67, 10.95], [7.01, 1.97, 6.63], [6.59, 7.81, 0.59], [1.04, 4.33, 7.34], [4.77, 7.57, 11.07], [7.01, 12.04, 3.46], [2.88, 6.69, 4.81], [6.2, 2.73, 12.68], [11.64, 4.61, 3.16], [3.87, 13.92, 1.03], [1.68, 11.8, 9.72], [0.58, 10.01, 12.88], [11.62, 6.56, 5.41], [7.49, 4.35, 8.26], [10.46, 10.94, 0.61], [11.99, 6.98, 8.66], [11.91, 0.54, 14.0], [1.64, 13.13, 7.12]], "Se": [[8.72, 2.96, 0.36], [11.9, 4.9, 13.13], [5.53, 12.56, 5.66], [6.3, 0.11, 12.85], [1.97, 8.43, 3.14], [7.24, 6.32, 12.94], [7.91, 11.85, 8.24], [4.86, 10.85, 2.51], [7.89, 11.5, 0.52], [12.8, 3.64, 7.16], [0.07, 5.34, 9.95], [2.79, 14.0, 3.43], [12.18, 13.76, 9.28], [3.18, 5.46, 12.37], [1.0, 1.44, 9.04], [1.08, 2.57, 12.58], [12.73, 11.45, 12.2], [1.31, 2.81, 4.94], [0.29, 4.93, 2.09], [11.51, 7.97, 11.23], [4.87, 6.07, 1.71], [6.85, 0.49, 2.71], [0.68, 6.69, 6.25], [5.78, 8.52, 7.73], [2.64, 7.91, 9.59], [10.62, 4.89, 9.5]], "Te": [[3.34, 13.51, 11.39], [9.97, 13.63, 11.88], [0.73, 11.41, 1.1], [11.27, 11.37, 6.54], [3.78, 2.49, 0.94], [5.24, 0.7, 8.5], [6.67, 5.87, 5.27], [9.17, 6.74, 1.94], [12.1, 0.53, 5.18], [8.33, 2.9, 10.73], [13.79, 9.72, 8.57], [13.34, 8.13, 0.13], [4.81, 4.83, 8.99], [5.9, 10.56, 10.96], [9.35, 8.09, 8.06], [9.35, 3.25, 4.3], [4.58, 3.07, 5.04], [8.6, 9.66, 4.58], [9.51, 0.93, 7.86], [10.86, 12.53, 2.89], [8.51, 9.89, 11.52], [1.87, 10.7, 5.65], [3.95, 9.04, 13.48], [12.55, 8.61, 3.74], [14.01, 1.05, 1.85]]}}, "density": {"method": "The volume that VASP's r²SCAN+rVV10 gave after the learned potential's quench.", "known_error": "It was about 4% under the measured density in 32 chalcogenide glasses and films.", "g_per_cm3": 5.39}, "thermal_conductivity": {"method": "Calculated by the harmonic theory of Allen and Feldman, in r²SCAN+rVV10 without spin, by our plane-wave PAW DFT code. That relaxed the cell's atoms again at its volume, to 0.003 eV/Å, and found its force constants by perturbation theory, at 300 eV and Γ. They were interpolated to 4×4×4 wavevectors. The long-ranged forces of the Born charges are left out in this cell, and the levels there are smeared by 0.05 eV. A mode's diffusivity sums its couplings to the others by the heat flux, and we gave that sum's delta function a Gaussian's standard deviation of 0.35 meV, which is four spacings of the lower half of the modes. The modes have Bose–Einstein statistics, and the structure is frozen at every temperature. Anharmonicity, the long free paths of sound waves, any electrons' heat and a film's interfaces are left out.", "known_error": "It usually reads low, and it failed its check on changes. For about 35 chalcogenide glasses and films at room temperature, it gave a median of about 0.75 of the measured value, and 0.6 to 1.15 for eight in ten. Most bulk selenides read about 0.7, as did Ge₂Sb₂Te₅, the best-measured film, while one laboratory's films and two Te-rich glasses mostly read high. It followed the changes among bulk Ge–Ga–Se glasses, but among like tellurides it did worse than assuming none. Other temperatures are unchecked, and many such glasses soften or crystallise below 600 K.", "at_300_k_w_per_m_k": 0.152, "along_x_y_and_z_at_300_k_w_per_m_k": [0.172, 0.128, 0.157], "by_temperature_w_per_m_k": {"100 K": 0.141, "150 K": 0.148, "200 K": 0.15, "250 K": 0.152, "300 K": 0.152, "400 K": 0.153, "500 K": 0.153, "600 K": 0.154}, "notes_on_the_results": {"cautions": ["Its response to a field was very uneven, or off by over 10% by the program's estimate, so it was run again without the field."]}}, "notes_on_the_results": {"remarks": ["1 of the 6 melts showed Bragg peaks at first, and ended amorphous only when cooled again, faster."]}, "run_times": ["r²SCAN+rVV10 relaxation, perturbation theory with a field and Allen–Feldman sums in our DFT code (96 atoms): 920 s on 16 vCPUs (AMD EPYC).", "r²SCAN+rVV10 relaxation, perturbation theory and Allen–Feldman sums in our DFT code (96 atoms): 930 s on 16 vCPUs (AMD EPYC)."]}